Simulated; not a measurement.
{"formula": "Co4InO8", "space_group": "Cm", "property": "band gap", "method": {"name": "HSE06, without phonons or spin–orbit coupling", "program": "dft", "known_error": "In our tests on 44 magnetic insulators of 3d metals, HSE06 missed the measured gap, mostly an edge of absorption, by 0.7 eV on average, and was usually too wide."}, "notes": ["The least direct gap is taken within one spin.", "HSE06's band edges were sought on its k-mesh, at points where the ground state's bands lie at or near their edges, and where its own levels pointed to a narrower gap. So a place that symmetry doesn't fix is usually taken from those bands, and is only rough.", "HSE06 with spin–orbit coupling isn't set up here for magnets.", "Spin–orbit coupling, which is left out, may change this gap.", "Coordinates of k are in the reciprocal axes of the conventional cell.", "The remaining notes are on the crystal's structure and ground state.", "r²SCAN+U can choose the wrong magnetic order, or give one to a crystal that really has none.", "With a U, an order of the d orbitals can distort a crystal far more than it really does."], "caution": "The crystal's structure or ground state is in some doubt; see the notes after the results.", "values": {"band_gap_eV": 1.99, "gap_type": "indirect", "valence_top_at": "near k = (0.3, 0.38, −0.58)", "conduction_bottom_at": "zone-boundary point k = (0.5, 0.5, −0.5)", "least_direct_gap_eV": 2.04, "least_direct_gap_at": "zone-boundary point k = (0.5, 0.5, −0.5)", "band_gap_with_spin_orbit_eV": null, "sizes_of_the_largest_moments_within_atomic_spheres_μB": {"Co": 1.26, "O": 0.11}}, "structure": {"cell": {"a": 9.99, "b": 5.781, "c": 5.764, "beta": 124.84}, "sites": [["Co", "2a", 0, 0, 0], ["Co", "2a", 0.0001, 0, 0.5153], ["Co", "4b", 0.2428, 0.2429, 0.0003], ["In", "2a", 0.6226, 0, 0.3848], ["O", "2a", 0.2255, 0, 0.7651], ["O", "2a", 0.228, 0, 0.2007], ["O", "2a", 0.7642, 0, 0.237], ["O", "2a", 0.7651, 0, 0.8079], ["O", "4b", 0.013, 0.2158, 0.7655], ["O", "4b", 0.4785, 0.284, 0.2362]], "relaxed_in": "r²SCAN+U (U = 2.3 eV on Co)", "starting_structure": "a calculated one, made by putting other elements into a structure from the Materials Project or the Crystallography Open Database and relaxing it with the learned potential PET-OMat"}, "ground_state": {"method": "r²SCAN+U", "program": "dft", "energy_above_hull_meV_per_atom": 110, "band_gap_eV": 0.87, "magnetic_order": "ferromagnetic", "kind_of_order_is_decided_in_this_method": false}, "notes_on_the_results": {"notes": ["At their nearest, the two edges' k-points lie 0.26 Å⁻¹ apart.", "Both edges belong to the majority spin.", "The remaining notes are on the crystal's structure and ground state.", "The crystal's structure is within 0.1 Å of space group F-43m.", "The crystal's relaxation began in space group F-43m with 13 atoms in the primitive cell, and didn't keep that symmetry.", "The magnetic order is undecided, since the lowest states are too close to rank with confidence.", "The gap depends on the order: in r²SCAN+U and on the same k-points, another state, with opposed spins and no net moment, has a gap that is 0.23 eV wider."]}, "run_times": {"this_property": ["HSE06 single point with band energies (13 atoms, 60 k-points, bands at 6 k-points, spin-polarised): 2.0 min on 16 vCPUs (Intel Xeon Platinum 8175M)."]}}